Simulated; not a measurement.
{"formula": "Ca4P2O", "space_group": "I4/mmm", "property": "electronic permittivity and Born charges", "method": {"name": "HSE06 perturbation theory, with the ions held, on the structure from r²SCAN", "program": "dft", "known_error": "In our tests of HSE06 on 19 crystals without moments, the electronic permittivity was typically 2% from the measured one, and at worst 35% too low."}, "notes": ["The indices and the reflectance, at normal incidence, hold well below the gap and above the vibrations, and the polarisability is by Clausius and Mossotti's relation. A single permittivity is a mean over directions, and the single index and the reflectance follow from the mean electronic permittivity. The principal indices are listed lowest first, and the birefringence is their spread.", "Tensors have x along a and y in the plane of a and b, and a Born tensor is that of the atom at its site's listed position, with a row for each direction of the field. An element's sites are numbered in the structure's order.", "The structure's stability wasn't tested in HSE06.", "The remaining notes are on the crystal's structure and ground state.", "The gap in r²SCAN is typically 20 to 30% too narrow, by our tests."], "structure": {"cell": {"a": 4.486, "c": 15.042}, "sites": [["Ca", "4c", 0, 0.5, 0], ["Ca", "4e", 0, 0, 0.1732], ["P", "4e", 0, 0, 0.3639], ["O", "2a", 0, 0, 0]], "relaxed_in": "r²SCAN", "starting_structure": "a calculated one from the Materials Project"}, "values": {"electronic_permittivity": 6.22, "refractive_index": 2.49, "principal_refractive_indices": [2.443, 2.52, 2.52], "birefringence": 0.077, "reflectance_below_the_gap": 0.183, "electronic_polarisability_Å3_per_formula_unit": 22.9, "electronic_permittivity_tensor": [[6.35, 0, 0], [0, 6.35, 0], [0, 0, 5.97]], "born_charges_e": [{"site": "Ca1", "mean": 2.26, "tensor": [[2.62, 0, 0], [0, 2.01, 0], [0, 0, 2.16]]}, {"site": "Ca2", "mean": 2.31, "tensor": [[2.36, 0, 0], [0, 2.36, 0], [0, 0, 2.22]]}, {"site": "P", "mean": -3.07, "tensor": [[-3.08, 0, 0], [0, -3.08, 0], [0, 0, -3.06]]}, {"site": "O", "mean": -3.01, "tensor": [[-3.19, 0, 0], [0, -3.19, 0], [0, 0, -2.64]]}]}, "ground_state": {"method": "r²SCAN", "program": "dft", "energy_above_hull_meV_per_atom": 0, "magnetic_order": "none"}, "notes_on_the_results": {"notes": ["The field's k-mesh was a little too coarse. So the response is corrected by two thirds of the change that r²SCAN shows from that mesh to a converged one, since HSE06's electronic permittivity changed by about that share in our tests. Uncorrected, its mean is 6.19."]}, "run_times": {"this_property": ["HSE06 single point (7 atoms, 32 k-points): 15 s on 16 vCPUs (AMD EPYC).", "HSE06 DFPT permittivity and Born charges with their ground state, 2 runs (7 atoms): 1.7 min (32 k-points) and 9.2 min (147 k-points) on 16 vCPUs.", "r²SCAN DFPT permittivity and Born charges with their ground state (7 atoms, 147 k-points): 20 s on 16 vCPUs (AMD EPYC).", "r²SCAN DFPT permittivity and Born charges with their ground state (7 atoms, 100 k-points, 240-point k-mesh for the field's response in a reduced basis): 2.7 min on 4 vCPUs (AMD EPYC).", "Together these used 3.2 vCPU-hours."]}}